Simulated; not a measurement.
{"formula": "LaSc4Au5", "space_group": "P4/mmm", "property": "relaxed structure and formation energy", "method": {"name": "r²SCAN", "program": "our DFT code", "known_error": "On alloys and other crystals with few anions or none in our tests, it missed measured formation enthalpies by 0.05 eV per atom and volumes by 1.5% on average. Its competing phases and elements may have used any of our builds. Put on one zero, their energies agreed within 0.13 meV per atom in nine of ten, but about one magnetic run in fifty ended in another state."}, "notes": ["A learned potential took the relaxation's first steps, and DFT finished it. No distortion of lower symmetry was looked for, except any that an order of spins or orbitals brings, so the crystal may be unstable against one.", "The values with spin–orbit coupling rest on a further run, with no atom moved. All the others leave it out. In our tests on six compounds, our DFT code and VASP differed by 0.01 eV per atom on average in the coupling's effect on the formation energy.", "The hull is built from a list of measured and predicted phases of these elements, in the same method. Most of those were relaxed by a learned potential and then loosely by DFT, which in a few left the potential's cell as it was.", "In our tests the cohesive energies of 22 transition metals missed by 0.4 eV per atom on average, and a compound carries its elements' errors in proportion.", "The states at the Fermi level are averaged over about 0.1 eV.", "A label such as Sc1 counts that element's sites, in the structure's order.", "The formation energy is relative to double hcp La, hcp Sc (ferromagnetic in r²SCAN, unlike the real metal; the moments lower that metal by about 40 meV per Sc atom) and fcc Au.", "Our list of phases has no other structure of this formula, so none was compared."], "structure": {"cell": {"a": 3.421, "c": 17.595}, "sites": [["La", "1a", 0, 0, 0], ["Sc", "2g", 0, 0, 0.2144], ["Sc", "2g", 0, 0, 0.4049], ["Au", "1d", 0.5, 0.5, 0.5], ["Au", "2h", 0.5, 0.5, 0.1278], ["Au", "2h", 0.5, 0.5, 0.3087]], "relaxed_in": "r²SCAN", "before_relaxation": {"source": "a calculated one from the Alexandria database", "space_group": "P4/mmm", "cell": {"a": 3.444, "c": 17.67}, "sites": [["La", "1a", 0, 0, 0], ["Sc", "2g", 0, 0, 0.2129], ["Sc", "2g", 0, 0, 0.4045], ["Au", "1d", 0.5, 0.5, 0.5], ["Au", "2h", 0.5, 0.5, 0.1264], ["Au", "2h", 0.5, 0.5, 0.3088]]}}, "values": {"formation_energy_eV_per_atom": -0.846, "energy_above_hull_meV_per_atom": 23, "cohesive_energy_eV_per_atom": 4.56, "band_gap_eV": 0.0, "states_at_fermi_level_per_eV_per_atom": 0.6, "unenhanced_sommerfeld_coefficient_mJ_per_K2_per_mol_of_atoms": 1.4, "density_g_per_cm3": 10.51, "volume_Å3_per_atom": 20.59, "magnetic_order": "none", "formation_energy_with_spin_orbit_eV_per_atom": -0.88, "band_gap_with_spin_orbit_eV": 0.0, "states_at_fermi_level_with_spin_orbit_per_eV_per_atom": 0.57, "dimensions_of_bonding": 3, "is_polar": false, "nearest_neighbours_Å": {"Sc–Au": 2.86, "La–Au": 3.3}, "neighbours": {"La": "8 Au at 3.30 Å, 4 La at 3.42 Å and 2 Sc at 3.77 Å", "Sc1": "8 Au (4 at 2.86 and 4 at 2.93 Å), 5 Sc (1 at 3.35 and 4 at 3.42 Å) and 1 La at 3.77 Å", "Sc2": "8 Au (4 at 2.94 and 4 at 2.95 Å) and 6 Sc (2 at 3.35 and 4 at 3.42 Å)", "Au1": "8 Sc at 2.94 Å and 6 Au (2 at 3.37 and 4 at 3.42 Å)", "Au2": "4 Sc at 2.86 Å, 5 Au (1 at 3.18 and 4 at 3.42 Å) and 4 La at 3.30 Å", "Au3": "8 Sc (4 at 2.93 and 4 at 2.95 Å) and 6 Au (1 at 3.18, 1 at 3.37 and 4 at 3.42 Å)"}, "lowest_mixture_of_other_formulas": [{"formula": "ScAu", "space_group": "Cmcm", "share_of_atoms": 0.8, "formation_energy_eV_per_atom": -0.86, "structure_is_by_analogy": true}, {"formula": "LaAu", "space_group": "Cmcm", "share_of_atoms": 0.2, "formation_energy_eV_per_atom": -0.9, "structure_is_from": "the Materials Project"}], "energy_above_that_mixture_meV_per_atom": 23}, "notes_on_the_results": {"notes": ["The ScAu in the mixture lies 5 meV per atom below a measured form, which is in space group Pm-3m (COD 1510291).", "The relaxed crystal is itself among the listed phases, one from Alexandria.", "No lower state came from starting with parallel or opposed spins. The first, coarse run had moments, which died in the relaxation."]}, "run_times": {"relaxation_and_ground_state": ["The learned potential PET-MAD, first guess at the structure, which DFT may not use (10 atoms): 16 s on 4 vCPUs (AMD EPYC).", "Our DFT code, r²SCAN single point, 9 runs: from 12 s (10 atoms, 200 k-points, light settings) to 64 s (20 atoms, 81 k-points, spin-polarised, light settings) on 4 vCPUs (AMD EPYC), summing to 3.4 min.", "Our DFT code, r²SCAN single point, 3 runs (20 atoms, 100 k-points, spin-polarised, light settings): 13 to 29 s each on 16 vCPUs (AMD EPYC), summing to 60 s.", "Our DFT code, r²SCAN relaxation, 3 runs (10 atoms): from 15 s (400 k-points, 4 steps) to 19 s (256 k-points, spin-polarised, 5 steps) on 16 vCPUs (AMD EPYC), summing to 51 s.", "Our DFT code, r²SCAN single point with band energies (10 atoms, 256 k-points, bands at 126 k-points): 14 s on 16 vCPUs (AMD EPYC).", "Our DFT code, r²SCAN single point with density of states (10 atoms, 98 k-points, 784-point k-mesh for the density of states): 21 s on 4 vCPUs (AMD EPYC).", "Our DFT code, r²SCAN+SOC single point with density of states (10 atoms, 98 k-points, 784-point k-mesh for the density of states): 28 s on 16 vCPUs (AMD EPYC).", "Together these used 57 vCPU-minutes."]}}